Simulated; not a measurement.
{"material": "amorphous Be₀.₇Mg₀.₃O₁ on GaN", "family": "amorphous insulators on GaN and silicon carbide", "design": {"channel": "GaN", "host": "Be", "guest": "Mg", "share": 0.3, "nitrogen": 0}, "what": "one cell of amorphous Be₀.₇Mg₀.₃O₁", "formula": "Be51Mg22O73", "method": "Quenched from the melt with the learned potential PET-MAD, which also gave the vibrations, and relaxed with its cell in r²SCAN (our DFT code). The gap with vibrations is from one snapshot, so its difference from the gap at rest is noisy. A gap is at Γ. It passes over one filled level for every 20 anions, and up to as many empty ones that are spread over fewer than ten atoms. The optical permittivity is from r²SCAN in VASP.", "check_against_measurements": {"summary": "Barriers for holes were compared with 18 photoemission values from three groups, mostly of simple oxides on GaN. A change of insulator within one group's values was 0.63 eV off, against 1.03 eV for predicting no change, but among the metal oxides alone it was hardly better than predicting no change. Barriers for electrons failed the same check (1.6 eV off, no better than no change), and oxynitrides, the interface's own dipole and the other properties are unchecked.", "properties": {"barrier for holes": {"bar": "missed, with an error in a change of 0.63 eV, where 0.5 was allowed and predicting no change gives 1.03", "least_change_taken_as_resolved": "0.65 eV"}}, "failed": {"barrier for electrons": "an error in a change of 1.63 eV, against a bar of 0.50 and 1.60 for predicting no change"}}, "known_limit": "Against 12 measured cases on GaN and SiC, ten of this method's conduction edges were within about 0.8 eV, as often high as low. MgO's was about 3 eV too low, and that of an oxide of Al and Ti 1.5 eV too high. So a change in the barrier for electrons between insulators was no better than predicting none.", "caveats": ["By our own rule, a cell is partly crystallised if its cations' strongest Bragg peak is over half a perfect crystal's. Glassy ones have 0.15 to 0.4 of it, and some lie between.", "The hybrid's gaps of these glasses can miss those of real films by about 2 eV either way. Silica's is 9.9 eV against a measured 8.9 (Afanas'ev and Stesmans, 2000), and MgO's barriers on GaN are 2.3 eV for holes and 0.1 for electrons, against a measured 1.2 and 2.8 (Supardan and colleagues, 2019)."], "quench_ps": 14.4, "partly_crystallised": false, "density_g_cm3": 2.569, "optical_permittivity_zz": 2.679, "gap_ev": {"r2scan": 4.753, "hse06": 5.841, "dielectric_dependent_pbe0": 7.783, "dielectric_dependent_pbe0_with_vibrations": 7.611}, "cations": {"Be": {"anions_around": 3.569, "median_bond_angstrom": 1.605}, "Mg": {"anions_around": 4.864, "median_bond_angstrom": 2.051}}, "largest_force_left_ev_angstrom": 0.022, "structure_from_learned_potential": {"lattice_angstrom": [[11.2, 0.0, 0.0], [0.0, 11.2, 0.0], [0.0, 0.0, 11.2]], "sites_fractional": [["Be", 0.8318, 0.3263, 0.5528], ["Be", 0.8563, 0.4045, 0.8946], ["O", 0.4666, 0.9995, 0.1744], ["O", 0.0417, 0.8071, 0.6572], ["O", 0.9962, 0.571, 0.6919], ["O", 0.112, 0.3156, 0.6154], ["O", 0.4263, 0.0563, 0.8135], ["O", 0.8208, 0.8517, 0.3197], ["Be", 0.4332, 0.9282, 0.7598], ["O", 0.094, 0.1445, 0.9174], ["O", 0.9866, 0.3793, 0.8084], ["Be", 0.1198, 0.6382, 0.1939], ["O", 0.3933, 0.8241, 0.8541], ["Mg", 0.6671, 0.5141, 0.6948], ["O", 0.1991, 0.9905, 0.2503], ["O", 0.1087, 0.1706, 0.368], ["O", 0.0885, 0.7549, 0.2621], ["Mg", 0.0836, 0.327, 0.9546], ["Be", 0.3739, 0.0313, 0.0769], ["Be", 0.823, 0.9439, 0.8411], ["Mg", 0.7321, 0.6384, 0.945], ["O", 0.9534, 0.9637, 0.9002], ["Be", 0.3559, 0.7609, 0.7197], ["O", 0.9346, 0.0447, 0.2175], ["Be", 0.8854, 0.4918, 0.7177], ["O", 0.4636, 0.6818, 0.6721], ["O", 0.141, 0.5352, 0.8945], ["O", 0.4774, 0.6151, 0.1875], ["Be", 0.2135, 0.2673, 0.377], ["Be", 0.786, 0.1014, 0.191], ["Be", 0.6183, 0.312, 0.8484], ["Be", 0.656, 0.2141, 0.3869], ["Be", 0.0557, 0.5049, 0.797], ["O", 0.5566, 0.4453, 0.8242], ["Be", 0.4809, 0.2541, 0.0429], ["Be", 0.7355, 0.1896, 0.9597], ["O", 0.8043, 0.4324, 0.6323], ["O", 0.6855, 0.6771, 0.4149], ["O", 0.5849, 0.2284, 0.737], ["Mg", 0.9662, 0.0737, 0.0364], ["Mg", 0.7376, 0.8424, 0.0469], ["Be", 0.2524, 0.6278, 0.8741], ["O", 0.2877, 0.2177, 0.2569], ["O", 0.5814, 0.8237, 0.2518], ["Be", 0.1122, 0.7922, 0.79], ["Mg", 0.8784, 0.7216, 0.7498], ["Be", 0.6477, 0.5509, 0.4221], ["Be", 0.8555, 0.9259, 0.2026], ["Be", 0.2354, 0.5343, 0.3623], ["Be", 0.5913, 0.6932, 0.1817], ["O", 0.9169, 0.5359, 0.2574], ["Mg", 0.2737, 0.1161, 0.893], ["O", 0.6442, 0.4395, 0.3429], ["O", 0.406, 0.9663, 0.3876], ["Be", 0.5099, 0.7979, 0.9235], ["Be", 0.302, 0.406, 0.4824], ["O", 0.9144, 0.3103, 0.2366], ["Be", 0.4444, 0.1657, 0.7247], ["Be", 0.5, 0.5646, 0.8731], ["Be", 0.3582, 0.6681, 0.2282], ["O", 0.367, 0.5451, 0.9008], ["Be", 0.9132, 0.4157, 0.3208], ["O", 0.831, 0.9063, 0.698], ["Be", 0.9543, 0.5047, 0.1264], ["Be", 0.0049, 0.2986, 0.6964], ["O", 0.5905, 0.2178, 0.9714], ["O", 0.3349, 0.8006, 0.26], ["O", 0.2275, 0.6993, 0.748], ["Mg", 0.1854, 0.9251, 0.6251], ["O", 0.5833, 0.4958, 0.5402], ["O", 0.2196, 0.7296, 0.9891], ["O", 0.476, 0.1255, 0.5845], ["Mg", 0.4238, 0.5666, 0.5526], ["Be", 0.4323, 0.2089, 0.4884], ["Be", 0.6212, 0.3851, 0.4691], ["Be", 0.9623, 0.9196, 0.6607], ["Be", 0.6897, 0.804, 0.3516], ["O", 0.281, 0.9568, 0.0186], ["O", 0.7042, 0.6904, 0.6647], ["Mg", 0.0478, 0.9762, 0.3542], ["Be", 0.6857, 0.7394, 0.5376], ["O", 0.6909, 0.2728, 0.5115], ["Mg", 0.2067, 0.8502, 0.1387], ["O", 0.9374, 0.0446, 0.4765], ["Mg", 0.486, 0.9454, 0.543], ["Be", 0.1526, 0.7539, 0.387], ["Mg", 0.4888, 0.4495, 0.2621], ["Be", 0.0907, 0.6543, 0.9691], ["O", 0.5176, 0.2289, 0.3799], ["O", 0.5746, 0.681, 0.8781], ["Mg", 0.4271, 0.1162, 0.2903], ["O", 0.933, 0.3561, 0.451], ["O", 0.9034, 0.2224, 0.6406], ["Mg", 0.5763, 0.0404, 0.8989], ["Be", 0.6949, 0.9367, 0.6514], ["Be", 0.6107, 0.1729, 0.6065], ["Mg", 0.7686, 0.1729, 0.7405], ["O", 0.4349, 0.3604, 0.1196], ["O", 0.1735, 0.9197, 0.8215], ["O", 0.8155, 0.5337, 0.8375], ["Mg", 0.7736, 0.0001, 0.4456], ["O", 0.5704, 0.8897, 0.0055], ["Be", 0.3068, 0.274, 0.1246], ["Mg", 0.9023, 0.7097, 0.2228], ["O", 0.0347, 0.6095, 0.0897], ["O", 0.3707, 0.166, 0.0412], ["Be", 0.5823, 0.741, 0.7279], ["O", 0.7095, 0.6796, 0.1128], ["Be", 0.937, 0.8304, 0.9558], ["O", 0.7461, 0.0624, 0.8752], ["O", 0.7642, 0.3007, 0.8696], ["O", 0.82, 0.184, 0.0722], ["Be", 0.4509, 0.8843, 0.2753], ["Mg", 0.1246, 0.6519, 0.6097], ["O", 0.1703, 0.4055, 0.4056], ["O", 0.1877, 0.6387, 0.4495], ["O", 0.9156, 0.406, 0.0291], ["O", 0.6578, 0.8735, 0.5034], ["O", 0.3549, 0.8896, 0.6458], ["Be", 0.8727, 0.3042, 0.1135], ["O", 0.5788, 0.8909, 0.7276], ["Be", 0.2762, 0.9167, 0.3531], ["O", 0.7228, 0.9833, 0.1483], ["O", 0.703, 0.0693, 0.6065], ["Be", 0.9679, 0.1093, 0.5918], ["Be", 0.5877, 0.9372, 0.1445], ["O", 0.8009, 0.8018, 0.8958], ["O", 0.2087, 0.3466, 0.0637], ["O", 0.3227, 0.2481, 0.7492], ["Mg", 0.3819, 0.4114, 0.7789], ["O", 0.2448, 0.5797, 0.2177], ["O", 0.0172, 0.7386, 0.8829], ["O", 0.3729, 0.4934, 0.3967], ["Mg", 0.3076, 0.4886, 0.0636], ["Mg", 0.9322, 0.1859, 0.3515], ["O", 0.746, 0.1364, 0.3246], ["O", 0.9107, 0.8422, 0.0983], ["Be", 0.2539, 0.3018, 0.6335], ["O", 0.1731, 0.8801, 0.4468], ["Be", 0.1886, 0.1228, 0.2701], ["Be", 0.0664, 0.364, 0.4917], ["Be", 0.0664, 0.0218, 0.834], ["O", 0.0419, 0.0354, 0.6819], ["Be", 0.2677, 0.8594, 0.9195], ["O", 0.3128, 0.4446, 0.6202], ["O", 0.3076, 0.2616, 0.4934]]}, "structure_after_r2scan": {"lattice_angstrom": [[11.127, 0.122, 0.122], [0.122, 11.232, -0.03], [0.122, -0.03, 11.184]], "sites_fractional": [["Be", 0.8361, 0.3246, 0.5511], ["Be", 0.8541, 0.4043, 0.8935], ["O", 0.4578, 0.9987, 0.1744], ["O", 0.0429, 0.8031, 0.6596], ["O", 0.9977, 0.5707, 0.6942], ["O", 0.1146, 0.307, 0.6107], ["O", 0.4253, 0.0585, 0.8123], ["O", 0.8234, 0.8557, 0.3199], ["Be", 0.4338, 0.9295, 0.7606], ["O", 0.0913, 0.1445, 0.9129], ["O", 0.9879, 0.3786, 0.8055], ["Be", 0.1159, 0.6417, 0.1985], ["O", 0.3934, 0.8269, 0.8562], ["Mg", 0.6697, 0.5193, 0.6934], ["O", 0.184, 0.9938, 0.2642], ["O", 0.1093, 0.195, 0.3913], ["O", 0.0857, 0.7592, 0.2696], ["Mg", 0.0799, 0.3251, 0.9523], ["Be", 0.3663, 0.0335, 0.078], ["Be", 0.8237, 0.9442, 0.843], ["Mg", 0.734, 0.6399, 0.9465], ["O", 0.9529, 0.9632, 0.9021], ["Be", 0.3592, 0.7619, 0.7218], ["O", 0.934, 0.0406, 0.2123], ["Be", 0.8881, 0.4899, 0.7161], ["O", 0.4686, 0.6819, 0.6737], ["O", 0.142, 0.5356, 0.8947], ["O", 0.4828, 0.6163, 0.1935], ["Be", 0.2257, 0.2766, 0.3746], ["Be", 0.7856, 0.1023, 0.1901], ["Be", 0.6181, 0.3144, 0.847], ["Be", 0.6571, 0.2197, 0.3839], ["Be", 0.0561, 0.5044, 0.7989], ["O", 0.5579, 0.4466, 0.8219], ["Be", 0.4765, 0.2555, 0.0442], ["Be", 0.7343, 0.1917, 0.961], ["O", 0.8077, 0.4323, 0.63], ["O", 0.694, 0.6768, 0.4064], ["O", 0.5847, 0.2281, 0.7384], ["Mg", 0.9685, 0.0754, 0.0356], ["Mg", 0.7352, 0.8451, 0.0463], ["Be", 0.2534, 0.6292, 0.8755], ["O", 0.28, 0.2125, 0.256], ["O", 0.5793, 0.8273, 0.2528], ["Be", 0.1132, 0.7901, 0.7907], ["Mg", 0.8824, 0.7216, 0.747], ["Be", 0.6536, 0.5519, 0.4161], ["Be", 0.8531, 0.925, 0.1986], ["Be", 0.2384, 0.5334, 0.361], ["Be", 0.593, 0.696, 0.1872], ["O", 0.9133, 0.529, 0.2571], ["Mg", 0.2721, 0.1202, 0.8921], ["O", 0.6491, 0.4354, 0.3423], ["O", 0.3989, 0.9678, 0.3899], ["Be", 0.5103, 0.7999, 0.9244], ["Be", 0.3028, 0.4115, 0.4835], ["O", 0.9357, 0.3034, 0.2277], ["Be", 0.4452, 0.1682, 0.7243], ["Be", 0.5011, 0.5658, 0.8749], ["Be", 0.3588, 0.6683, 0.2287], ["O", 0.3676, 0.5464, 0.9041], ["Be", 0.9193, 0.4071, 0.3168], ["O", 0.8324, 0.907, 0.6993], ["Be", 0.9567, 0.501, 0.1265], ["Be", 0.0072, 0.2951, 0.693], ["O", 0.5888, 0.2208, 0.973], ["O", 0.3314, 0.8014, 0.2602], ["O", 0.2317, 0.6987, 0.7489], ["Mg", 0.1874, 0.9214, 0.6262], ["O", 0.5883, 0.5041, 0.5382], ["O", 0.2172, 0.7316, 0.9911], ["O", 0.4789, 0.1279, 0.5832], ["Mg", 0.424, 0.5714, 0.5509], ["Be", 0.4395, 0.2118, 0.4865], ["Be", 0.629, 0.391, 0.4727], ["Be", 0.9645, 0.9174, 0.661], ["Be", 0.6871, 0.8112, 0.3543], ["O", 0.2724, 0.9602, 0.022], ["O", 0.7093, 0.6939, 0.6594], ["Mg", 0.0266, 0.9342, 0.3468], ["Be", 0.6886, 0.7394, 0.5314], ["O", 0.6869, 0.2728, 0.5131], ["Mg", 0.203, 0.8539, 0.1432], ["O", 0.9407, 0.0384, 0.4706], ["Mg", 0.4865, 0.9484, 0.5407], ["Be", 0.1602, 0.7518, 0.3904], ["Mg", 0.4927, 0.4482, 0.2604], ["Be", 0.0901, 0.6557, 0.9722], ["O", 0.5191, 0.2242, 0.3726], ["O", 0.5758, 0.681, 0.8809], ["Mg", 0.4219, 0.1152, 0.2922], ["O", 0.9308, 0.3462, 0.4445], ["O", 0.9056, 0.2192, 0.6374], ["Mg", 0.5736, 0.0459, 0.9009], ["Be", 0.6977, 0.9414, 0.6623], ["Be", 0.6128, 0.1746, 0.6061], ["Mg", 0.7706, 0.1722, 0.7401], ["O", 0.4269, 0.3601, 0.123], ["O", 0.1726, 0.9172, 0.8216], ["O", 0.8134, 0.5324, 0.8363], ["Mg", 0.7728, 0.002, 0.4464], ["O", 0.5688, 0.8927, 0.0054], ["Be", 0.2995, 0.2721, 0.1252], ["Mg", 0.8806, 0.7002, 0.2187], ["O", 0.0343, 0.609, 0.0937], ["O", 0.3684, 0.1665, 0.0392], ["Be", 0.5858, 0.7435, 0.725], ["O", 0.7144, 0.6821, 0.117], ["Be", 0.9363, 0.8295, 0.9562], ["O", 0.7448, 0.0627, 0.8755], ["O", 0.7644, 0.3001, 0.8692], ["O", 0.8179, 0.1864, 0.0731], ["Be", 0.4447, 0.8851, 0.2761], ["Mg", 0.1308, 0.6437, 0.6118], ["O", 0.1753, 0.4088, 0.4029], ["O", 0.1956, 0.638, 0.451], ["O", 0.9132, 0.4067, 0.0275], ["O", 0.6537, 0.8723, 0.4924], ["O", 0.3584, 0.8896, 0.6467], ["Be", 0.8757, 0.3034, 0.1123], ["O", 0.5809, 0.8914, 0.7285], ["Be", 0.2675, 0.922, 0.3603], ["O", 0.7188, 0.9862, 0.1492], ["O", 0.7049, 0.068, 0.607], ["Be", 0.973, 0.1053, 0.5851], ["Be", 0.5828, 0.9398, 0.1445], ["O", 0.8007, 0.8026, 0.8951], ["O", 0.2024, 0.3442, 0.0621], ["O", 0.3234, 0.2532, 0.7488], ["Mg", 0.3819, 0.4159, 0.7772], ["O", 0.2444, 0.5822, 0.2178], ["O", 0.0172, 0.7367, 0.8839], ["O", 0.3778, 0.4939, 0.3962], ["Mg", 0.2973, 0.486, 0.0625], ["Mg", 0.9342, 0.179, 0.347], ["O", 0.751, 0.1401, 0.3246], ["O", 0.9076, 0.8374, 0.0978], ["Be", 0.2545, 0.3046, 0.6326], ["O", 0.1714, 0.8749, 0.453], ["Be", 0.1756, 0.1257, 0.2897], ["Be", 0.0712, 0.3282, 0.4737], ["Be", 0.0658, 0.0202, 0.832], ["O", 0.0423, 0.0319, 0.6796], ["Be", 0.2645, 0.8611, 0.9218], ["O", 0.3097, 0.4514, 0.6211], ["O", 0.3157, 0.2683, 0.4924]]}, "run_times": ["r²SCAN and HSE06 on the channel's crystal in our DFT code (4 atoms): 11 s on 16 vCPUs (Intel Xeon).", "melt, quench and vibrations of the glass with PET-MAD, 6 runs (146 atoms): 2,640 to 3,391 s each on 4 vCPUs (AMD EPYC).", "r²SCAN relaxation of the glass in our DFT code, 6 runs (146 atoms): 229 to 534 s each on 16 vCPUs (AMD EPYC, Intel Xeon).", "levels of the glass in our DFT code, once with HSE06 and twice with dielectric-dependent PBE0, 6 runs (146 atoms): 226 to 505 s each on 16 vCPUs (AMD EPYC, Intel Xeon).", "melt and quench of the insulator on the channel with PET-MAD, 10 runs (331 atoms): 996 to 1,962 s each on 16 vCPUs (AMD EPYC, Intel Xeon).", "r²SCAN relaxation of the stack in our DFT code, 10 runs (421 atoms): 362 to 646 s each on 16 vCPUs (AMD EPYC, Intel Xeon)."]}